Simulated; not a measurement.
{"material": "amorphous SiO₂/largely crystalline HfO₂ with an oxide layer of 75% B and 25% Ba", "family": "dipole layers between amorphous silica and largely crystalline hafnia", "design": {"dopant": "B", "codopant": "Ba", "share": 25}, "added_cations_1e14_per_cm2": {"B": 5.44, "Ba": 1.81}, "method": "Learned potentials made this structure. NEP89 quenched the two films, and PET-MAD relaxed them, and then, with every mass set to 25 u, melted the middle of the stack at 5000 K, held it at 3200 K for 4.5 ps, cooled it to 1400 K in 9 ps and then to 100 K, and relaxed it. r²SCAN at 500 eV (PAW, Γ point, dipole correction) then relaxed it for up to 12 steps, towards 0.12 eV/Å. Atoms tagged 0 stayed where the potentials put them, and those tagged 2 moved as one body. The undoped stacks' and crystalline oxides' values were calculated beforehand in the DFT code, with the same PAW files. A threshold shift is the vacuum step of a blank, which is the same stack with a layer of HfO₂, less this stack's.", "check_against_measurements": "This method missed its check: for six elements, differences between mean shifts were 0.32 V off, where 0.25 was allowed and predicting no change gives 0.44. That supports a large change's direction, and not its size. The other quantities are unchecked. No measured shift was compared for B. No measured shift was compared for Ba.", "limits": "There is no silicon channel, gate metal or fixed charge, and the layer was put at the interface by hand. The potentials have no explicit long-range electrostatics. PET-MAD's energies favour large dipoles more than r²SCAN's do, so it probably exaggerates differences between layers. The slab's free faces can set its gap. The melt's height is fixed by an assumed volume for each oxide, which the added thickness mostly repeats.", "note": "This is one small glass. Its step scatters from glass to glass by 0.6 to 1.2 V, depending on the layer, so only the mean of many is a prediction. A state's shares are as the DFT code divides it among the atoms, and another division would give other shares.", "zero_of_the_shifts": "The blank only adds HfO₂ to HfO₂, which should shift nothing, yet its vacuum step lies 0.26 ± 0.05 V from that of the stack with no layer, for an unknown cause. So the zero of these shifts is unsure by about that much, and those from the blank were mostly more negative than the measured ones.", "threshold_shift_of_all_cells_V": {"mean": -0.662, "standard_error": 0.083, "cells": 128, "mean_from_the_stack_with_no_layer": -0.397}, "r2SCAN": {"vacuum_step_hafnia_less_silica_eV": -0.682, "slab_gap_eV": 4.469, "highest_filled_state_shares": {"O": 0.95, "Si": 0.0, "Hf": 0.05, "B": 0.0, "Ba": 0.0}, "lowest_empty_state_shares": {"O": 0.63, "Si": 0.19, "Hf": 0.11, "B": 0.02, "Ba": 0.04}, "threshold_shift_V": -1.143, "largest_force_left_eV_per_angstrom": 0.118, "dopants": {"B": {"effective_coordination_number": 2.95, "oxygen_bond_angstrom": 1.371, "share_of_its_oxygens_on_Si": 0.47, "share_of_its_oxygens_on_Hf": 0.47}, "Ba": {"effective_coordination_number": 5.78, "oxygen_bond_angstrom": 2.761, "share_of_its_oxygens_on_Si": 0.5, "share_of_its_oxygens_on_Hf": 0.58}}, "Si_O_Si_bridges": 43, "oxygens_on_one_Si": 10, "O_O_bonds": 0}, "structure_from_the_learned_potentials": {"cell_angstrom": [10.5, 10.5, 29.0], "elements": "O Si O O O O O O Si Si O O O Si O O O Si O O Si O O O Si Si O Si Si Si Si O O O O O O Si Si O Si O Si O O O O O Si Si O O O Si O O O Si O O Si O Si O O Si Si O O O O O Hf O O O Hf O O O O O O O O O Hf O Hf O O O O O O O Hf O O O O O Hf O Hf O O O Hf O Hf Hf Hf O O O Hf O Hf Hf O O O Hf Hf O Hf O Hf O O Hf O O O Hf O Hf Hf Hf O Hf O O B O O O O O B O O B Ba B O O B O B O Ba", "tags": "1100001100011111010100011011000110001000100101011100010010010101011010002121112222112222121221221112211112122222121211112112212221221111121221111111111111111111111", "positions_angstrom": [[0.845, 2.648, 15.915], [0.847, 1.028, 9.389], [7.84, 9.416, 5.786], [8.157, 5.403, 7.576], [1.144, 0.239, 6.033], [3.814, 4.537, 5.774], [6.638, 9.025, 10.663], [6.508, 0.989, 9.917], [5.002, 1.686, 6.309], [2.759, 5.348, 6.736], [5.724, 2.92, 5.563], [2.492, 0.62, 12.229], [4.301, 10.075, 10.203], [2.899, 9.986, 11.031], [6.871, 4.504, 12.068], [6.272, 7.026, 12.306], [7.448, 3.324, 9.084], [9.997, 6.586, 10.528], [1.737, 1.59, 8.155], [0.485, 8.291, 12.702], [8.158, 5.497, 5.948], [0.932, 2.723, 5.835], [3.029, 6.828, 6.155], [9.49, 5.279, 9.697], [9.473, 7.626, 13.0], [9.995, 9.21, 8.839], [9.755, 8.173, 10.081], [1.692, 2.069, 11.977], [6.322, 9.556, 6.352], [4.019, 7.942, 6.77], [8.679, 4.283, 8.626], [5.688, 5.878, 9.942], [9.23, 6.426, 11.943], [1.177, 5.092, 6.635], [6.14, 9.698, 7.97], [0.122, 8.522, 5.79], [0.954, 2.546, 13.344], [4.744, 5.787, 8.632], [5.435, 4.437, 6.017], [9.903, 0.354, 8.888], [5.855, 5.694, 11.548], [5.652, 0.36, 5.692], [0.051, 3.935, 6.413], [4.388, 5.092, 11.934], [9.838, 3.474, 7.808], [4.972, 3.179, 10.086], [8.956, 8.503, 7.826], [1.702, 10.315, 10.02], [0.046, 3.172, 14.61], [6.112, 2.394, 9.224], [4.578, 7.365, 8.207], [5.369, 8.294, 5.938], [9.338, 4.465, 5.459], [6.692, 8.638, 12.28], [8.583, 6.984, 5.548], [2.973, 9.179, 6.68], [0.676, 2.012, 10.687], [1.333, 9.26, 6.637], [5.412, 1.902, 7.854], [2.824, 3.123, 11.609], [9.041, 8.372, 6.204], [5.77, 9.323, 13.349], [1.845, 1.586, 6.535], [8.282, 8.697, 12.801], [5.596, 4.886, 7.579], [4.365, 3.498, 11.564], [5.877, 10.009, 9.618], [3.397, 1.702, 6.126], [9.194, 2.293, 14.411], [3.217, 5.222, 8.319], [0.969, 8.95, 8.194], [6.674, 5.241, 5.319], [6.506, 7.735, 23.255], [1.32, 2.588, 19.332], [10.462, 5.996, 23.628], [1.606, 7.782, 17.918], [8.053, 9.447, 18.506], [9.398, 2.38, 19.994], [2.404, 9.492, 23.676], [5.209, 9.484, 23.625], [2.723, 4.237, 21.852], [0.004, 4.248, 21.665], [4.081, 9.58, 20.015], [6.667, 2.635, 19.446], [2.405, 5.987, 23.67], [7.979, 0.738, 21.864], [6.505, 0.736, 23.252], [7.651, 9.489, 23.682], [0.12, 4.314, 19.497], [0.01, 0.739, 21.668], [1.347, 6.027, 19.806], [10.455, 2.5, 23.619], [2.729, 0.737, 21.86], [1.64, 0.623, 17.819], [5.26, 7.729, 21.667], [7.982, 7.742, 21.871], [2.834, 9.445, 18.39], [3.959, 3.931, 17.91], [7.752, 2.579, 16.263], [5.252, 4.234, 21.659], [2.399, 2.492, 23.67], [4.293, 0.536, 17.904], [5.482, 0.784, 19.555], [9.31, 7.778, 18.074], [2.184, 2.702, 17.459], [0.012, 7.753, 21.676], [9.327, 6.052, 19.953], [7.976, 4.243, 21.859], [3.843, 5.986, 22.142], [7.646, 2.489, 23.67], [9.094, 5.992, 22.155], [1.255, 4.241, 23.248], [2.725, 6.117, 18.264], [5.258, 0.731, 21.664], [1.36, 9.492, 19.802], [5.208, 5.98, 23.62], [5.53, 7.682, 19.547], [9.351, 9.487, 20.055], [0.208, 7.738, 19.551], [8.065, 6.066, 18.131], [5.204, 2.487, 23.618], [10.18, 4.747, 14.651], [8.527, 5.776, 16.148], [1.261, 7.742, 23.258], [1.256, 0.741, 23.253], [4.112, 7.809, 18.121], [3.845, 9.488, 22.147], [7.651, 5.985, 23.679], [9.089, 2.492, 22.145], [4.052, 5.918, 19.892], [10.461, 9.5, 23.639], [3.839, 2.488, 22.141], [4.231, 2.441, 20.064], [7.078, 3.297, 14.125], [6.61, 9.421, 19.915], [8.196, 2.258, 18.166], [2.601, 8.501, 11.628], [6.501, 4.236, 23.247], [0.301, 0.765, 19.511], [9.098, 9.492, 22.159], [2.73, 7.74, 21.863], [5.353, 4.167, 19.548], [9.02, 4.193, 18.234], [6.632, 5.942, 19.68], [9.398, 5.825, 15.144], [5.33, 2.772, 12.66], [3.438, 9.801, 16.155], [9.438, 0.59, 18.006], [3.396, 1.714, 16.035], [1.106, 6.743, 10.935], [4.751, 4.84, 17.1], [9.563, 7.052, 14.495], [6.047, 4.847, 17.51], [7.978, 2.71, 14.963], [1.269, 0.083, 15.006], [6.473, 3.497, 12.945], [6.92, 0.576, 18.054], [4.009, 5.747, 16.439], [1.4, 7.826, 11.743], [6.819, 7.856, 17.851], [3.801, 0.564, 16.598], [1.393, 4.592, 17.758], [5.333, 7.942, 15.463]]}, "structure_after_r2SCAN": {"cell_angstrom": [10.5, 10.5, 29.0], "elements": "O Si O O O O O O Si Si O O O Si O O O Si O O Si O O O Si Si O Si Si Si Si O O O O O O Si Si O Si O Si O O O O O Si Si O O O Si O O O Si O O Si O Si O O Si Si O O O O O Hf O O O Hf O O O O O O O O O Hf O Hf O O O O O O O Hf O O O O O Hf O Hf O O O Hf O Hf Hf Hf O O O Hf O Hf Hf O O O Hf Hf O Hf O Hf O O Hf O O O Hf O Hf Hf Hf O Hf O O B O O O O O B O O B Ba B O O B O B O Ba", "tags": "1100001100011111010100011011000110001000100101011100010010010101011010002121112222112222121221221112211112122222121211112112212221221111121221111111111111111111111", "positions_angstrom": [[0.784, 2.274, 15.764], [0.858, 0.997, 9.377], [7.84, 9.416, 5.786], [8.157, 5.403, 7.576], [1.144, 0.239, 6.033], [3.814, 4.537, 5.774], [6.736, 9.022, 10.625], [6.502, 0.999, 9.923], [5.002, 1.686, 6.309], [2.759, 5.348, 6.736], [5.724, 2.92, 5.563], [2.624, 0.638, 12.113], [4.349, 10.004, 10.145], [2.955, 9.963, 10.972], [6.809, 4.459, 12.036], [6.325, 7.002, 12.268], [7.448, 3.324, 9.084], [10.025, 6.574, 10.488], [1.737, 1.59, 8.155], [0.512, 8.253, 12.649], [8.158, 5.497, 5.948], [0.932, 2.723, 5.835], [3.029, 6.828, 6.155], [9.519, 5.27, 9.664], [9.522, 7.548, 12.975], [9.995, 9.21, 8.839], [9.765, 8.165, 10.072], [1.764, 2.042, 11.882], [6.322, 9.556, 6.352], [4.019, 7.942, 6.77], [8.679, 4.283, 8.626], [5.723, 5.894, 9.91], [9.264, 6.377, 11.897], [1.177, 5.092, 6.635], [6.14, 9.698, 7.97], [0.122, 8.522, 5.79], [1.117, 2.47, 13.273], [4.744, 5.787, 8.632], [5.435, 4.437, 6.017], [9.903, 0.354, 8.888], [5.859, 5.688, 11.51], [5.652, 0.36, 5.692], [0.051, 3.935, 6.413], [4.355, 5.139, 11.852], [9.838, 3.474, 7.808], [4.972, 3.235, 10.008], [8.956, 8.503, 7.826], [1.744, 10.287, 9.971], [0.13, 3.006, 14.481], [6.113, 2.398, 9.214], [4.578, 7.365, 8.207], [5.369, 8.294, 5.938], [9.338, 4.465, 5.459], [6.752, 8.62, 12.239], [8.583, 6.984, 5.548], [2.973, 9.179, 6.68], [0.656, 1.946, 10.678], [1.333, 9.26, 6.637], [5.412, 1.902, 7.854], [2.764, 3.178, 11.389], [9.041, 8.372, 6.204], [5.802, 9.31, 13.264], [1.845, 1.586, 6.535], [8.335, 8.628, 12.806], [5.596, 4.886, 7.579], [4.298, 3.551, 11.456], [5.925, 10.0, 9.612], [3.397, 1.702, 6.126], [9.25, 2.276, 14.047], [3.217, 5.222, 8.319], [0.969, 8.95, 8.194], [6.674, 5.241, 5.319], [6.612, 7.273, 22.832], [1.419, 2.147, 18.982], [10.569, 5.534, 23.205], [1.697, 7.34, 17.502], [8.147, 8.988, 18.102], [9.499, 1.917, 19.574], [2.51, 9.03, 23.252], [5.315, 9.022, 23.201], [2.829, 3.775, 21.428], [0.11, 3.786, 21.242], [4.191, 9.136, 19.579], [6.762, 2.189, 19.042], [2.511, 5.524, 23.246], [8.085, 0.276, 21.441], [6.611, 0.273, 22.828], [7.757, 9.027, 23.258], [0.232, 3.881, 19.092], [0.116, 0.277, 21.245], [1.453, 5.596, 19.4], [10.561, 2.038, 23.196], [2.835, 0.275, 21.437], [1.742, 0.194, 17.469], [5.366, 7.267, 21.243], [8.088, 7.28, 21.447], [2.923, 8.996, 17.977], [4.116, 3.434, 17.47], [7.842, 2.136, 15.93], [5.358, 3.772, 21.236], [2.505, 2.029, 23.247], [4.402, 0.088, 17.436], [5.567, 0.33, 19.124], [9.397, 7.307, 17.664], [2.324, 2.27, 17.151], [0.118, 7.291, 21.252], [9.433, 5.594, 19.545], [8.082, 3.781, 21.435], [3.949, 5.524, 21.719], [7.752, 2.026, 23.247], [9.2, 5.53, 21.731], [1.361, 3.779, 22.825], [2.822, 5.694, 17.852], [5.364, 0.269, 21.24], [1.468, 9.029, 19.4], [5.314, 5.518, 23.197], [5.629, 7.233, 19.136], [9.46, 9.035, 19.631], [0.304, 7.29, 19.136], [8.136, 5.603, 17.755], [5.31, 2.025, 23.194], [10.429, 4.616, 14.538], [8.472, 5.395, 15.737], [1.367, 7.28, 22.835], [1.362, 0.279, 22.83], [4.211, 7.369, 17.697], [3.951, 9.026, 21.724], [7.757, 5.523, 23.256], [9.195, 2.03, 21.722], [4.152, 5.46, 19.458], [10.567, 9.038, 23.216], [3.946, 2.026, 21.717], [4.31, 1.977, 19.62], [7.026, 3.048, 13.947], [6.72, 8.962, 19.51], [8.31, 1.797, 17.801], [2.627, 8.489, 11.589], [6.607, 3.774, 22.824], [0.401, 0.3, 19.111], [9.204, 9.03, 21.736], [2.836, 7.278, 21.44], [5.458, 3.71, 19.135], [9.141, 3.755, 17.813], [6.734, 5.493, 19.302], [9.504, 5.595, 14.93], [5.185, 2.773, 12.564], [3.404, 9.351, 15.763], [9.549, 0.117, 17.58], [3.368, 1.26, 15.618], [1.134, 6.733, 10.871], [4.86, 4.387, 16.687], [9.698, 6.9, 14.427], [6.152, 4.447, 17.117], [8.025, 2.488, 14.67], [1.17, -0.211, 14.81], [6.38, 3.405, 12.846], [7.029, 0.128, 17.668], [4.097, 5.281, 16.031], [1.43, 7.81, 11.685], [6.9, 7.406, 17.456], [3.821, 0.112, 16.163], [1.542, 4.151, 17.392], [5.348, 7.563, 15.199]]}, "run_times": ["melt and quench of 2 cells with the learned potential PET-MAD, 64 runs (163 atoms): 2,264 to 5,945 s each on 4 vCPUs (AMD EPYC, Intel Xeon).", "r²SCAN relaxation, 128 runs (163 atoms): 100 to 1,123 s each on 16 vCPUs (AMD EPYC, Intel Xeon).", "HSE06 single point, 4 runs (163 atoms): 363 to 443 s each on 16 vCPUs (AMD EPYC)."]}